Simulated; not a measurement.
{"material": "amorphous SiO₂/largely crystalline HfO₂ with an oxide layer of 75% Zr and 25% Pb", "family": "dipole layers between amorphous silica and largely crystalline hafnia", "design": {"dopant": "Zr", "codopant": "Pb", "share": 25}, "added_cations_1e14_per_cm2": {"Pb": 1.81, "Zr": 5.44}, "method": "Learned potentials made this structure. NEP89 quenched the two films, and PET-MAD relaxed them, and then, with every mass set to 25 u, melted the middle of the stack at 5000 K, held it at 3200 K for 4.5 ps, cooled it to 1400 K in 9 ps and then to 100 K, and relaxed it. r²SCAN at 500 eV (PAW, Γ point, dipole correction) then relaxed it for up to 12 steps, towards 0.12 eV/Å. Atoms tagged 0 stayed where the potentials put them, and those tagged 2 moved as one body. The undoped stacks' and crystalline oxides' values were calculated beforehand in the DFT code, with the same PAW files. A threshold shift is the vacuum step of a blank, which is the same stack with a layer of HfO₂, less this stack's.", "check_against_measurements": "This method missed its check: for six elements, differences between mean shifts were 0.32 V off, where 0.25 was allowed and predicting no change gives 0.44. That supports a large change's direction, and not its size. The other quantities are unchecked. No measured shift was compared for Pb. No measured shift was compared for Zr.", "limits": "There is no silicon channel, gate metal or fixed charge, and the layer was put at the interface by hand. The potentials have no explicit long-range electrostatics. PET-MAD's energies favour large dipoles more than r²SCAN's do, so it probably exaggerates differences between layers. The slab's free faces can set its gap. The melt's height is fixed by an assumed volume for each oxide, which the added thickness mostly repeats.", "note": "This is one small glass. Its step scatters from glass to glass by 0.6 to 1.2 V, depending on the layer, so only the mean of many is a prediction. A state's shares are as the DFT code divides it among the atoms, and another division would give other shares.", "zero_of_the_shifts": "The blank only adds HfO₂ to HfO₂, which should shift nothing, yet its vacuum step lies 0.26 ± 0.05 V from that of the stack with no layer, for an unknown cause. So the zero of these shifts is unsure by about that much, and those from the blank were mostly more negative than the measured ones. This layer's mean shift is negative from the blank and positive from the stack with no layer, so the calculation doesn't show which way it moves a threshold.", "threshold_shift_of_all_cells_V": {"mean": -0.246, "standard_error": 0.059, "cells": 128, "mean_from_the_stack_with_no_layer": 0.019}, "r2SCAN": {"vacuum_step_hafnia_less_silica_eV": -1.437, "slab_gap_eV": 4.043, "highest_filled_state_shares": {"O": 0.93, "Si": 0.0, "Hf": 0.02, "Zr": 0.02, "Pb": 0.04}, "lowest_empty_state_shares": {"O": 0.38, "Si": 0.01, "Hf": 0.11, "Zr": 0.38, "Pb": 0.13}, "threshold_shift_V": -0.253, "largest_force_left_eV_per_angstrom": 0.095, "dopants": {"Pb": {"effective_coordination_number": 4.06, "oxygen_bond_angstrom": 2.398, "share_of_its_oxygens_on_Si": 0.2, "share_of_its_oxygens_on_Hf": 0.7}, "Zr": {"effective_coordination_number": 5.19, "oxygen_bond_angstrom": 2.091, "share_of_its_oxygens_on_Si": 0.29, "share_of_its_oxygens_on_Hf": 0.58}}, "Si_O_Si_bridges": 45, "oxygens_on_one_Si": 6, "O_O_bonds": 0}, "structure_from_the_learned_potentials": {"cell_angstrom": [10.5, 10.5, 29.0], "elements": "O O O O O O O O O Si O O Si Si O Si Si Si O O O O O O O Si O O O O O Si O O O O O O O O O O Si Si Si O Si O O O Si O O O Si Si O O Si Si Si O Si O Si Si O O Si O Si Si O Hf O O O O O O O Hf Hf O O O Hf Hf O Hf O O O Hf Hf O Hf O O O Hf O O O O O O Hf O O O O Hf O O Hf O Hf Hf O O O O Hf O Hf O O O O O Hf O Hf Hf O Hf Hf O Hf O Hf O O Zr O Zr O O O O Zr O Pb O Zr O O O Zr O O Zr Pb O O", "tags": "1001000100101011101011011101100011011110001100100000001011101111101100002221211212211121211222111111121212112122211111221221121112222212212221221111111111111111111111", "positions_angstrom": [[1.971, 1.812, 10.326], [7.977, 2.748, 6.797], [0.426, 9.484, 7.38], [6.289, 9.963, 13.32], [2.584, 2.646, 5.67], [4.185, 0.449, 6.131], [9.515, 9.741, 5.193], [0.729, 2.062, 12.644], [2.039, 4.202, 7.696], [7.746, 1.691, 7.993], [0.249, 9.401, 11.985], [6.371, 1.012, 7.536], [2.583, 0.697, 9.326], [0.568, 9.525, 5.753], [4.77, 4.257, 13.526], [5.289, 4.952, 9.654], [1.846, 6.264, 11.37], [9.56, 9.828, 8.167], [6.774, 0.218, 9.964], [1.297, 8.131, 5.256], [8.284, 6.198, 10.145], [4.17, 0.515, 9.638], [8.597, 4.931, 5.556], [9.59, 7.326, 13.991], [7.682, 2.426, 9.458], [2.105, 1.629, 11.941], [0.085, 3.268, 6.168], [8.4, 5.429, 12.596], [5.909, 5.807, 10.907], [8.351, 9.051, 7.412], [9.152, 0.88, 7.997], [5.559, 10.349, 6.789], [3.272, 2.584, 12.467], [0.378, 6.142, 11.996], [2.138, 6.81, 7.431], [1.905, 9.776, 9.798], [9.697, 9.26, 9.642], [4.198, 3.798, 17.92], [2.516, 0.04, 12.21], [9.245, 4.48, 8.14], [2.243, 1.184, 7.822], [7.773, 6.522, 7.507], [9.867, 5.899, 13.223], [6.556, 8.896, 12.133], [9.147, 3.828, 6.631], [1.614, 5.299, 5.373], [3.961, 4.013, 12.127], [8.038, 7.598, 5.17], [1.598, 0.23, 5.42], [6.657, 4.666, 8.767], [1.607, 3.85, 6.178], [4.051, 5.562, 8.69], [10.165, 6.702, 6.536], [6.602, 9.758, 5.649], [7.586, 1.428, 10.724], [1.216, 6.734, 6.096], [6.744, 7.339, 12.563], [8.113, 9.078, 11.673], [5.385, 9.938, 9.589], [2.69, 1.112, 6.253], [7.367, 6.185, 11.544], [1.673, 5.844, 9.817], [9.41, 9.789, 11.127], [5.451, 8.907, 10.871], [1.801, 9.332, 11.366], [8.066, 5.465, 8.687], [4.608, 3.79, 10.616], [9.092, 0.876, 11.078], [8.619, 6.443, 6.134], [5.19, 9.317, 8.021], [2.451, 5.576, 8.444], [8.099, 9.102, 5.8], [5.395, 3.917, 22.013], [3.926, 7.418, 23.4], [2.63, 2.171, 23.775], [6.69, 5.798, 20.046], [5.072, 9.167, 23.825], [9.656, 10.466, 18.667], [1.556, 9.122, 16.647], [7.925, 3.919, 21.823], [4.018, 5.524, 19.775], [6.512, 5.667, 22.303], [1.261, 2.17, 22.3], [1.458, 2.098, 20.134], [3.432, 2.127, 15.594], [6.59, 0.369, 18.157], [1.262, 9.169, 22.298], [5.478, 5.484, 18.302], [10.323, 2.167, 23.827], [2.816, 0.455, 19.678], [6.657, 7.609, 17.998], [2.631, 9.172, 23.772], [2.629, 5.673, 23.774], [3.925, 0.417, 23.403], [0.091, 2.022, 18.313], [3.95, 2.191, 19.935], [2.648, 3.921, 19.634], [9.303, 2.179, 19.892], [8.495, 2.835, 14.496], [6.158, 2.377, 15.52], [5.224, 9.21, 18.016], [2.675, 7.419, 21.815], [5.91, 5.087, 16.249], [5.07, 5.667, 23.825], [9.642, 8.49, 16.441], [7.88, 5.67, 23.779], [6.608, 2.015, 20.201], [5.439, 2.157, 18.574], [0.145, 3.92, 22.013], [1.653, 0.757, 17.949], [0.146, 7.42, 22.012], [10.324, 9.169, 23.825], [9.176, 7.419, 23.405], [1.481, 9.134, 19.977], [1.07, 3.875, 18.248], [7.728, 7.502, 19.709], [4.021, 9.113, 19.6], [2.773, 7.47, 16.325], [3.924, 3.917, 23.403], [7.926, 0.419, 21.821], [0.604, 2.74, 16.033], [7.882, 2.171, 23.78], [7.927, 7.418, 21.821], [2.766, 0.394, 16.254], [6.966, 9.269, 20.178], [6.513, 2.169, 22.305], [9.114, 5.185, 16.531], [1.771, 7.699, 14.602], [1.566, 5.648, 20.247], [2.675, 0.419, 21.817], [5.397, 0.419, 22.013], [9.178, 0.418, 23.404], [0.147, 0.419, 22.009], [1.26, 5.671, 22.299], [7.988, 0.596, 19.681], [5.072, 2.168, 23.83], [6.513, 9.169, 22.303], [0.214, 8.804, 18.239], [5.399, 7.418, 22.012], [9.175, 3.918, 23.407], [7.881, 9.171, 23.778], [2.826, 7.209, 19.652], [2.673, 3.919, 21.819], [10.322, 5.669, 23.828], [7.161, 1.251, 13.992], [2.697, 5.315, 15.918], [7.732, 3.608, 16.306], [2.338, 7.825, 11.52], [1.618, 7.078, 17.982], [4.116, 0.597, 17.963], [1.18, 0.33, 14.877], [10.311, 1.864, 14.354], [8.979, 0.29, 14.288], [8.804, 4.312, 19.745], [6.975, 1.944, 12.117], [0.256, 8.936, 14.815], [0.066, 4.851, 14.262], [9.537, 7.482, 19.102], [4.102, 9.198, 16.257], [4.382, 3.872, 15.454], [2.912, 5.259, 12.039], [6.785, 3.776, 18.258], [0.682, 4.686, 16.21], [7.952, 7.14, 15.691], [8.865, 2.352, 17.3], [4.198, 7.159, 17.869]]}, "structure_after_r2SCAN": {"cell_angstrom": [10.5, 10.5, 29.0], "elements": "O O O O O O O O O Si O O Si Si O Si Si Si O O O O O O O Si O O O O O Si O O O O O O O O O O Si Si Si O Si O O O Si O O O Si Si O O Si Si Si O Si O Si Si O O Si O Si Si O Hf O O O O O O O Hf Hf O O O Hf Hf O Hf O O O Hf Hf O Hf O O O Hf O O O O O O Hf O O O O Hf O O Hf O Hf Hf O O O O Hf O Hf O O O O O Hf O Hf Hf O Hf Hf O Hf O Hf O O Zr O Zr O O O O Zr O Pb O Zr O O O Zr O O Zr Pb O O", "tags": "1001000100101011101011011101100011011110001100100000001011101111101100002221211212211121211222111111121212112122211111221221121112222212212221221111111111111111111111", "positions_angstrom": [[1.868, 1.765, 10.274], [7.977, 2.748, 6.797], [0.426, 9.484, 7.38], [6.03, 9.731, 13.286], [2.584, 2.646, 5.67], [4.185, 0.449, 6.131], [9.515, 9.741, 5.193], [0.57, 2.04, 12.528], [2.039, 4.202, 7.696], [7.746, 1.691, 7.993], [0.084, 9.32, 11.994], [6.371, 1.012, 7.536], [2.508, 0.639, 9.319], [0.568, 9.525, 5.753], [4.759, 4.109, 13.363], [5.256, 4.888, 9.601], [1.756, 6.172, 11.338], [9.56, 9.828, 8.167], [6.694, 0.117, 9.935], [1.297, 8.131, 5.256], [8.22, 6.225, 10.131], [4.077, 0.408, 9.678], [8.597, 4.931, 5.556], [9.37, 6.996, 13.78], [7.6, 2.374, 9.473], [1.956, 1.594, 11.887], [0.085, 3.268, 6.168], [8.237, 5.119, 12.423], [5.809, 5.726, 10.88], [8.351, 9.051, 7.412], [9.152, 0.88, 7.997], [5.559, 10.349, 6.789], [3.14, 2.55, 12.376], [0.291, 5.866, 11.906], [2.138, 6.81, 7.431], [1.774, 9.739, 9.786], [9.624, 9.256, 9.646], [3.802, 3.567, 17.44], [2.35, -0.005, 12.186], [9.245, 4.48, 8.14], [2.243, 1.184, 7.822], [7.773, 6.522, 7.507], [9.705, 5.574, 13.056], [6.416, 8.738, 12.084], [9.147, 3.828, 6.631], [1.614, 5.299, 5.373], [3.911, 3.929, 11.996], [8.038, 7.598, 5.17], [1.598, 0.23, 5.42], [6.657, 4.666, 8.767], [1.607, 3.85, 6.178], [4.051, 5.562, 8.69], [10.165, 6.702, 6.536], [6.602, 9.758, 5.649], [7.421, 1.353, 10.713], [1.216, 6.734, 6.096], [6.701, 7.193, 12.537], [7.967, 9.0, 11.648], [5.306, 9.854, 9.586], [2.69, 1.112, 6.253], [7.274, 6.049, 11.486], [1.617, 5.808, 9.775], [9.249, 9.75, 11.12], [5.358, 8.751, 10.802], [1.651, 9.274, 11.344], [8.066, 5.465, 8.687], [4.555, 3.686, 10.489], [8.929, 0.833, 11.121], [8.619, 6.443, 6.134], [5.19, 9.317, 8.021], [2.451, 5.576, 8.444], [8.099, 9.102, 5.8], [4.948, 3.612, 21.528], [3.478, 7.113, 22.916], [2.182, 1.866, 23.291], [6.25, 5.552, 19.642], [4.625, 8.862, 23.341], [9.281, 10.234, 18.2], [1.215, 8.83, 16.239], [7.477, 3.614, 21.338], [3.572, 5.268, 19.353], [6.064, 5.362, 21.819], [0.814, 1.866, 21.816], [1.065, 1.79, 19.682], [3.057, 1.874, 15.192], [6.233, 0.037, 17.646], [0.815, 8.864, 21.813], [5.067, 5.293, 17.927], [9.876, 1.862, 23.342], [2.463, 0.19, 19.201], [6.19, 7.256, 17.573], [2.183, 8.867, 23.288], [2.181, 5.368, 23.29], [3.478, 0.112, 22.918], [-0.29, 1.726, 17.934], [3.576, 1.915, 19.379], [2.316, 3.625, 19.198], [8.926, 1.86, 19.561], [8.03, 2.717, 14.293], [5.751, 2.118, 15.589], [4.813, 8.924, 17.59], [2.228, 7.114, 21.331], [5.569, 4.895, 15.914], [4.623, 5.362, 23.341], [9.2, 8.416, 15.979], [7.432, 5.365, 23.295], [6.18, 1.69, 19.676], [5.11, 1.881, 17.971], [-0.302, 3.615, 21.529], [1.288, 0.483, 17.508], [-0.301, 7.115, 21.528], [9.876, 8.864, 23.341], [8.729, 7.114, 22.921], [1.056, 8.759, 19.447], [0.722, 3.623, 17.913], [7.321, 7.216, 19.252], [3.602, 8.874, 19.166], [2.421, 7.202, 15.81], [3.477, 3.612, 22.919], [7.478, 0.114, 21.336], [0.163, 2.553, 15.846], [7.434, 1.866, 23.296], [7.479, 7.113, 21.337], [2.417, 0.128, 15.82], [6.535, 8.974, 19.686], [6.065, 1.864, 21.821], [8.782, 5.061, 16.254], [1.47, 7.573, 14.108], [1.112, 5.377, 19.768], [2.228, 0.114, 21.332], [4.95, 0.114, 21.529], [8.73, 0.113, 22.92], [-0.301, 0.114, 21.525], [0.813, 5.366, 21.815], [7.582, 0.312, 19.21], [4.624, 1.863, 23.346], [6.066, 8.864, 21.818], [-0.227, 8.557, 17.735], [4.952, 7.113, 21.528], [8.728, 3.613, 22.922], [7.434, 8.866, 23.294], [2.287, 6.915, 19.148], [2.225, 3.614, 21.334], [9.875, 5.364, 23.343], [6.789, 1.069, 13.937], [2.359, 5.066, 15.467], [7.34, 3.534, 16.043], [2.161, 7.759, 11.47], [1.09, 6.612, 17.334], [3.754, 0.299, 17.484], [0.742, 0.194, 14.594], [9.943, 1.848, 14.12], [8.615, 0.232, 14.065], [8.403, 3.982, 19.294], [6.66, 1.768, 12.053], [-0.072, 8.787, 14.413], [-0.219, 4.435, 14.06], [9.109, 7.247, 18.61], [3.75, 8.911, 15.79], [3.969, 3.651, 15.187], [2.903, 5.22, 11.951], [6.357, 3.612, 17.958], [0.329, 4.576, 16.09], [7.551, 6.969, 15.261], [8.411, 2.232, 17.09], [3.696, 6.936, 17.483]]}, "run_times": ["melt and quench of 2 cells with the learned potential PET-MAD, 64 runs (166 atoms): 2,293 to 5,320 s each on 4 vCPUs (AMD EPYC, Intel Xeon).", "r²SCAN relaxation, 128 runs (166 atoms): 128 to 1,080 s each on 16 vCPUs (AMD EPYC, Intel Xeon).", "HSE06 single point, 4 runs (166 atoms): 468 to 737 s each on 16 vCPUs (AMD EPYC, Intel Xeon)."]}